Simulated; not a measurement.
{"formula": "CsAsF6", "space_group": "R-3", "property": "Seebeck coefficient against doping and temperature", "of": {"carriers": "electrons"}, "method": {"name": "Boltzmann equation at a constant relaxation time, on HSE06's bands with spin–orbit coupling, as our own script fitted them to its levels and r²SCAN's", "program": "The DFT code and BoltzTraP2 26.3.1", "known_error": "In our only tests with gaps over 1 eV in r²SCAN, on three oxides and TiCoSb, whose gaps reach 2.2 eV, it fell short of all 14 measured coefficients, typically by a third."}, "notes": ["BoltzTraP2 interpolated the bands from 81 k-points that symmetry leaves distinct, and misses further points near the edges by about 1 meV.", "Each mass is that of one parabolic band with as many electrons and the same conductivity or Seebeck coefficient.", "The values without an axis are for grains of all orientations side by side.", "While one sign of carrier conducts, the coefficient depends on how the relaxation time changes with energy, and not on its length. The second set of values has scattering in proportion to the density of states, which in doped crystals missed measurements by more, nearly always falling short, and sometimes had the wrong sign.", "The highest power factor is sought among the dopings of 10¹⁷ to 10²¹ per cm³ that give the coefficient the carriers' own sign, and leave the Fermi level within 0.5 eV of the gap.", "Doping only moves the Fermi level in the static crystal's bands, which is crude at 10²¹ per cm³. Phonon drag and polarons are left out, and whether the crystal can be so doped or so heated isn't calculated.", "The remaining notes are on the crystal's structure and ground state.", "The gap of a halide in r²SCAN is typically 25 to 35% too narrow, by our tests."], "values": {"net_doping_per_cm3": [1e+18, 1e+19, 1e+20, 1e+21], "seebeck_coefficient_microvolt_per_K": {"300 K": [-462, -268, -102, -24], "600 K": [-554, -357, -172, -48], "900 K": [-608, -410, -220, -68]}, "seebeck_coefficient_with_scattering_by_density_of_states_microvolt_per_K": {"300 K": [-410, -219, -67, -1], "600 K": [-499, -303, -123, -5], "900 K": [-550, -352, -164, -14]}, "seebeck_coefficient_by_axis_microvolt_per_K": {"a": {"300 K": [-462, -268, -102, -24], "600 K": [-554, -357, -172, -47], "900 K": [-608, -410, -219, -68]}, "c": {"300 K": [-461, -267, -103, -25], "600 K": [-554, -357, -173, -49], "900 K": [-609, -411, -220, -70]}}, "conductivity_over_relaxation_time_1e18_per_ohm_m_s": {"300 K": [0.035, 0.34, 3.3, 23], "600 K": [0.032, 0.32, 3.1, 22], "900 K": [0.03, 0.29, 2.8, 20]}, "conductivity_over_relaxation_time_by_axis_1e18_per_ohm_m_s": {"a": {"300 K": [0.037, 0.36, 3.5, 25], "600 K": [0.034, 0.34, 3.3, 23], "900 K": [0.031, 0.31, 3.0, 22]}, "c": {"300 K": [0.031, 0.3, 2.9, 21], "600 K": [0.028, 0.28, 2.7, 20], "900 K": [0.026, 0.26, 2.5, 18]}}, "fermi_level_above_the_conduction_band_bottom_eV": {"300 K": [-0.07, -0.01, 0.09, 0.38], "600 K": [-0.21, -0.08, 0.06, 0.37], "900 K": [-0.36, -0.18, 0.02, 0.35]}, "conductivity_mass_in_electron_masses": {"300 K": [0.81, 0.82, 0.86, 1.2], "600 K": [0.88, 0.88, 0.92, 1.3], "900 K": [0.95, 0.96, 0.99, 1.4]}, "seebeck_mass_in_electron_masses": {"300 K": [0.78, 0.78, 0.8, 0.81], "600 K": [0.8, 0.8, 0.81, 0.8], "900 K": [0.81, 0.81, 0.81, 0.78]}, "highest_power_factor_over_relaxation_time_1e10_W_per_m_K2_s": {"300 K": 3.6, "600 K": 9.4, "900 K": 15}, "doping_at_that_power_factor_per_cm3": {"300 K": 6e+19, "600 K": 2e+20, "900 K": 2e+20}, "seebeck_coefficient_at_that_power_factor_microvolt_per_K": {"300 K": -135, "600 K": -140, "900 K": -154}, "gap_of_these_bands_eV": 8.35}, "structure": {"cell": {"a": 7.707, "c": 7.913}, "sites": [["Cs", "3a", 0, 0, 0], ["As", "3b", 0, 0, 0.5], ["F", "18f", 0.0512, 0.204, 0.6279]], "relaxed_in": "r²SCAN", "starting_structure": "a calculated one from the Materials Project"}, "ground_state": {"method": "r²SCAN", "program": "dft", "energy_above_hull_meV_per_atom": 0, "magnetic_order": "none"}, "notes_on_the_results": {"notes": ["The bands are r²SCAN's, corrected by a fit to HSE06's own levels at 48 k-points. Near the edges the fit misses a point that is left out of it by about 3 meV, on average.", "The bands have a gap of 8.35 eV, against a gap of 6.78 eV in r²SCAN with spin–orbit coupling.", "Within 0.3 eV of their bottom, the conduction bands have minima at Γ (one valley)."]}, "run_times": {"this_property": ["r²SCAN+SOC single point with band energies, 3 runs (8 atoms, 81 k-points): from 6 s (bands at 12 k-points) to 12 s (bands at 64 k-points) on 16 vCPUs (Intel Xeon), summing to 25 s.", "r²SCAN+SOC single point with band energies, 2 runs (8 atoms, 81 k-points): 12 s (bands at 8 k-points) and 13 s (bands at 3 k-points) on 4 vCPUs (Intel Xeon).", "Gaussian-process model of a hybrid's correction to the bands, 3 runs: 1 to 2 s each on 4 vCPUs (AMD EPYC), summing to 4 s.", "HSE06+SOC single point with band energies, 2 runs (8 atoms, 54 k-points, light settings): 2.1 min (bands at 20 k-points) and 2.2 min (bands at 16 k-points) on 16 vCPUs (Intel Xeon).", "BoltzTraP2, band interpolation and Boltzmann transport (8 atoms, 11 bands, 81 irreducible k-points): 6 s on 4 vCPUs (AMD EPYC).", "BoltzTraP2, band interpolation and search for valleys (8 atoms, 11 bands, 81 irreducible k-points): 3 s on 4 vCPUs (AMD EPYC).", "Together these used 79 vCPU-minutes."]}}